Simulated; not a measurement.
{"formula": "YSbOSe2", "space_group": "P4/nmm", "property": "one free layer's structure and bands, and the energy to peel it off the crystal", "method": {"name": "r²SCAN+rVV10", "program": "dft", "known_error": "In our tests its exfoliation energies lay within the wide scatter of measurements for three crystals and 35% under the one measurement for a fourth, and of gapless layers only graphene has been compared, whose work function it put 0.3 eV too low."}, "notes": ["The layer's values leave out spin–orbit coupling.", "The layer was relaxed with about 14 Å of vacuum between its images, keeping its symmetry, and wasn't tested for distortions or unstable vibrations. Its cell is converged to about 0.3% by its stress, with any steps made between relaxations in fixed cells.", "The space group and the ground state are the bulk crystal's, as are the sizes of the errors in the later notes, though their warnings about the method hold for the layer too.", "The remaining notes are on the crystal's structure and ground state.", "The ground state's two gaps alone don't show whether spin–orbit coupling has inverted the bands."], "caution": "Some of these results are doubtful; see the notes after them.", "structure": {"free_layer": {"layer_group_in_its_standard_setting": "p4/nmm", "cell": {"a": 3.94, "b": 3.94, "gamma": 90.0}, "columns": ["element", "x", "y", "height_Å"], "atoms": [["Y", 0.5, 0.5, -1.099], ["Y", 0.0, 0.0, 1.099], ["Sb", 0.0, 0.0, -5.17], ["Sb", 0.5, 0.5, 5.17], ["O", 0.0, 0.5, 0.0], ["O", 0.5, 0.0, 0.0], ["Se", 0.5, 0.5, -5.608], ["Se", 0.0, 0.0, -2.634], ["Se", 0.5, 0.5, 2.634], ["Se", 0.0, 0.0, 5.608]], "relaxed_in": "r²SCAN+rVV10"}, "bulk_crystal": {"origin_choice": 2, "cell": {"a": 3.947, "c": 14.319}, "sites": [["Y", "2c", 0.25, 0.25, 0.0765], ["Sb", "2c", 0.25, 0.25, 0.6382], ["O", "2a", 0.75, 0.25, 0], ["Se", "2c", 0.25, 0.25, 0.3907], ["Se", "2c", 0.25, 0.25, 0.816]], "relaxed_in": "r²SCAN+rVV10", "starting_structure": "a guess, made by putting other elements into a structure that a learned potential had relaxed, and scaling its cell"}}, "values": {"exfoliation_energy_meV_per_Å2": 29.3, "exfoliation_energy_meV_per_atom": 46, "layer_band_gap_eV": 0.0, "layer_work_function_eV": 4.52, "layer_magnetic_order": "none", "layer_thickness_between_outermost_nuclei_Å": 11.22, "layer_strain_when_freed_percent": -0.2, "layer_spacing_in_the_crystal_Å": 14.32, "shortest_contact_between_layers_Å": 3.54}, "ground_state": {"method": "r²SCAN+rVV10", "program": "dft", "energy_above_hull_meV_per_atom": 26, "magnetic_order": "none"}, "notes_on_the_results": {"notes": ["The layer's bands touch or nearly do, so in this method any gap is under 0.05 eV.", "The shortest contact between the crystal's layers is Sb–Se, which may be partly a chemical bond, unlike those in the van der Waals crystals of our tests.", "The remaining notes are on the crystal's structure and ground state.", "The ground state's bands, in r²SCAN+rVV10, touch or overlap only slightly, and that functional can close a real gap."]}, "run_times": {"this_property": ["r²SCAN+rVV10 single point, 8 runs (10 atoms): from 12 s to 35 s (both of those: 980 k-points) on 16 vCPUs (AMD EPYC), summing to 2.9 min.", "r²SCAN+rVV10 single point, 2 runs (10 atoms, 196 k-points, cell with vacuum): 21 to 24 s each on 4 vCPUs (AMD EPYC).", "r²SCAN+rVV10 relaxation in a fixed cell, 3 runs (10 atoms, 196 k-points, cell with vacuum): from 14 s (5 steps) to 17 s (6 steps) on 16 vCPUs (AMD EPYC), summing to 46 s.", "r²SCAN+rVV10 single point with band energies, 4 runs (10 atoms, 196 k-points, cell with vacuum): from 11 s (bands at 17 k-points) to 32 s (bands at 213 k-points) on 16 vCPUs (AMD EPYC), summing to 75 s.", "Together these used 81 vCPU-minutes."]}}